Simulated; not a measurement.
{"formula": "IrSbP", "space_group": "P2_1/c", "property": "point defect", "of": {"defect": "C on P's site"}, "method": {"name": "r²SCAN supercell at one k-point, searched from several starting structures in PBEsol, corrected for its size, and set against HSE06's band edges", "program": "VASP 6.6.1, with our DFT code for the band edges and the permittivity, and pydefect 0.10.1 for the correction", "known_error": "Twenty-four acceptors' levels were 0.26 eV from measured ones on average, and mostly too deep; formation energies were 0.5 eV off for Schottky and Frenkel pairs, nearly all in halides, and a like calculation of neutral oxygen vacancies was 0.8 eV off."}, "notes": ["Charges from +1 to −1 were calculated, in a supercell of 72 atoms whose images lie 11.7 Å apart. There, at one mean-value k-point, away from Γ, VASP relaxed nine defect structures with PBEsol, and then, with r²SCAN, the best at each charge that the defect held. A relaxation stops, often at its first step in the second functional, once it is predicted to gain under 4 meV more in the first or 8 meV in the second, and that gain is counted. One that runs out of steps may have up to 50 meV left. The size correction (after Kumagai and Oba) uses a static permittivity of 24 to 25 by axis.", "This method can miss carriers that trap themselves on low-spin Co in its oxides, so it may miss one on Ir here, and a shallow level may in truth be deep.", "Only the nearest neighbours are listed, so longer bonds may be left out."], "caution": "The crystal's structure or ground state is in some doubt; see the notes after the results.", "values": {"host_band_gap_eV": 1.46, "stable_charges": [0, -1], "further_charges_may_be_stable": true, "transition_levels": [{"charges": "0/-1", "above_valence_band_eV": 0.01, "below_conduction_band_eV": 1.45, "kind": "shallow acceptor"}], "formation_energy_with_fermi_level_at_valence_band_top_eV": {"0": 3.38, "-1": 3.39}, "formation_energy_with_fermi_level_in_mid_gap_eV": 2.66, "growth_for_these_energies": {"favours_the_defect": "most", "chemical_potentials_from_elements_at_0_K_eV": {"C": 0.0, "P": -1.23}, "in_equilibrium_with": ["elemental C", "solid IrSb₂ from the Materials Project", "solid Ir₂P from the Materials Project"]}}, "structure": {"cell": {"a": 6.246, "b": 6.19, "c": 6.265, "beta": 112.44}, "sites": [["Ir", "4e", 0.2058, 0.0168, 0.2018], ["Sb", "4e", 0.3434, 0.623, 0.1372], ["P", "4e", 0.1487, 0.136, 0.8254]], "relaxed_in": "r²SCAN", "starting_structure": "a calculated one from the Alexandria database"}, "ground_state": {"method": "r²SCAN", "program": "our DFT code", "energy_above_hull_meV_per_atom": 0, "magnetic_order": "none"}, "notes_on_the_results": {"notes": ["Aligned by the mean electrostatic potential, HSE06's valence-band top lies 0.22 eV below r²SCAN's, and its conduction-band bottom 0.14 eV above r²SCAN's, whose gap is 1.10 eV with the supercell's settings. These values leave out spin–orbit coupling, which narrows the ground state's gap by 0.05 eV. Unless it is said below, a deep level stays put while those edges move, so its depth changes by that edge's shift.", "The level (0/−1) is shallow: no deeper state of its hole was found by a search that began in PBEsol, and a hydrogen-like model with a calculated band mass of 0.56 free-electron masses binds it by roughly 0.012 eV.", "At a charge of −1, it has 3 Ir at 2.21 to 2.26 Å and 1 Sb at 2.33 Å, where P had 3 Ir at 2.36 Å and 1 Sb at 2.56 Å.", "These further numbers aren't settled. A state at a charge of +1 isn't counted, since a carrier is too loosely held for this method to be trusted on its energy. If it is counted, then by r²SCAN's own states, at +1 and −1, (+1/−1) lies 0.07 eV above the valence-band top. A carrier in a wide orbital is counted from its band edge there, and moves with it from r²SCAN to HSE06. The energy of so spread a hole depends on the cell. At its one k-point, the perfect crystal's highest filled level lies 0.03 eV below the valence-band top.", "The remaining notes are on the crystal's structure and ground state.", "Without spin–orbit coupling, a narrow gap in r²SCAN of a compound of Sb, Te, Hg or Tl can be too wide as well as too narrow."]}, "run_times": {"this_property": ["Our DFT code, r²SCAN single point (12 atoms, 48 k-points): 11 s on 4 vCPUs (Intel Xeon).", "Our DFT code, HSE06 single point with band energies (12 atoms, 72 k-points, bands at 7 k-points): 3.3 min on 16 vCPUs (AMD EPYC).", "Our DFT code, r²SCAN single point with band energies (12 atoms, 96 k-points, bands at 4 k-points): 18 s on 4 vCPUs (AMD EPYC).", "Our DFT code, r²SCAN DFPT Γ-point phonons, permittivity and Born charges with their ground state (12 atoms, 5×5×5 k-mesh, further k-points of its own for the field's response): 1.9 min on 16 vCPUs (AMD EPYC).", "pydefect, finite-size charge corrections, 8 runs: 2 to 3 s each on 4 vCPUs (AMD EPYC), summing to 19 s.", "Its runs, timed or not, include those on the perfect crystal, and any on an element, but not those behind its hull of competing phases."]}}